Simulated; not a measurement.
{"formula": "CrFeNi", "space_group": "I4mm", "property": "magnetocrystalline anisotropy and orbital moments", "method": {"name": "r²SCAN with spin–orbit coupling, in the projected form, by second variation, summed by tetrahedra", "program": "dft", "known_error": "On 20 ferromagnetic metals in our tests, given their measured structures and orders, it had the measured easy direction for 16 and the anisotropy constant within a factor of two for 10, but another order can reverse its sign. r²SCAN has no unique form for spins that can tilt. On 60 random magnets with small cells, in the DFT code but with smearing, older PAW data and coarser k-meshes, the spin–orbit part in its multicollinear form, which we trust less, differed from the projected form's by a median of 21%, and had the other sign for 6. In the projected form, second variation came within 10% of self-consistent runs for 56 of the 58 of those that had both."}, "notes": ["These values belong to the calculated collinear order, which may well not be the real one, and another order would have others.", "The anisotropy is for 0 K, and includes the dipolar energy. We haven't tested the orbital moments against measurements.", "The remaining notes are on the crystal's structure and ground state.", "r²SCAN puts the magnetic metals Cr, Fe and Co too low in energy beside many of their compounds, so one that has been made can seem unstable, most of all where that element is among its competing phases.", "r²SCAN can give a metal moments that are too large, or that the real one lacks, and can choose the wrong order."], "caution": "The crystal's structure or ground state is in some doubt; see the notes after the results.", "values": {"anisotropy_constant_MJ_per_m3": -0.79, "anisotropy_energy_meV_per_magnetic_atom": -0.088, "easy_plane_at_right_angles_to": "c", "direction_is_clear_of_the_k_point_error": true, "orbital_moments_μB": {"spins along c": {"Cr": -0.015, "Fe": 0.048, "Ni": 0.04}, "spins along a": {"Cr": -0.01, "Fe": 0.042, "Ni": 0.015}}}, "structure": {"cell": {"a": 2.993, "c": 7.957}, "sites": [["Cr", "2a", 0, 0, 0], ["Fe", "2a", 0, 0, 0.3338], ["Ni", "2a", 0, 0, 0.6663]], "relaxed_in": "r²SCAN", "starting_structure": "a calculated one from the Alexandria database"}, "ground_state": {"method": "r²SCAN", "program": "dft", "energy_above_hull_meV_per_atom": 214, "magnetic_order": "ferrimagnetic"}, "notes_on_the_results": {"notes": ["In the calculated order, spins are opposed in all of the Cr–Fe pairs at 2.50 Å and in all at 2.66 Å. The real crystal's pattern can be another.", "Spin–orbit coupling is added to the collinear state by second variation. In r²SCAN the spin moments within atomic spheres are Cr −2.38, Fe 3.00, Ni −0.40 μB. The magnetic atoms are taken to be those of Cr and Fe.", "The spins lie in the plane at right angles to c. Along c they cost 0.088 meV per magnetic atom more, so K = −0.79 MJ/m³, to within about 0.03 from the k-points and how they are summed.", "In meV per magnetic atom, the energy along a less that along c is made of −0.044 from spin–orbit coupling in second variation with smearing, +0.000 from removing the smearing and −0.045 from the dipolar fields between the atoms (without a sample's shape). Half the change in each element's spin–orbit energy is Cr +0.016, Fe +0.056, Ni −0.115. That splits what two elements cause together equally between them, and would add up to the first part if second order were exact.", "Orbital moments are means over a site's atoms, projected on orthogonalised (Löwdin) atomic orbitals, in second variation, and positive where parallel to the atom's spin.", "The dipolar part is summed over the spin density of the run without spin–orbit coupling. It leaves out each atom's field on itself, taking an atom to be all the points that lie nearest to it. With touching spheres as the atoms, it would be −0.044 meV per magnetic atom, in place of −0.045.", "In its projected form, r²SCAN sees the spin density only along the direction that is being tested, so a tilt of the spins away from that direction has no exchange field.", "The finest k-mesh has 9,000 points. The directions' energies are summed on it by tetrahedra, which have no smearing but converge more slowly with the k-mesh. The density, the spin and orbital moments and the elements' shares have a Gaussian smearing of 0.1 eV. The PAW data and the cutoff, of 561 eV, are the defaults of the DFT code.", "The remaining notes are on the crystal's structure and ground state.", "The crystal's relaxation moved far from the starting structure."]}, "run_times": {"this_property": ["r²SCAN single point (3 atoms, 1,125 k-points, spin-polarised): 17 s on 4 vCPUs (Intel Xeon).", "NumPy and SciPy, dipolar sum over the spin density: 1 s on 4 vCPUs (Intel Xeon).", "r²SCAN single point with force-theorem magnetic anisotropy, continued from the converged state (3 atoms, 1,125 k-points, 9,000-point k-mesh for the non-self-consistent bands, spin-polarised): 1.7 min on 4 vCPUs (Intel Xeon).", "Together these used 7.9 vCPU-minutes."]}}